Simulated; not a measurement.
{"formula": "Zr3FeZn", "space_group": "Fmmm", "property": "altermagnetism and spin splitting", "method": {"name": "r²SCAN", "program": "dft", "known_error": "Its classing of a given order agreed with a second analysis for all 137 antiferromagnets in our tests, so it is as sure as the calculated order and structure."}, "notes": ["The remaining notes are on the crystal's structure and ground state.", "r²SCAN puts the magnetic metals Cr, Fe and Co too low in energy beside many of their compounds, so one that has been made can seem unstable, most of all where that element is among its competing phases.", "r²SCAN can give a metal moments that are too large, or that the real one lacks, and can choose the wrong order."], "values": {"is_altermagnet": false, "largest_spin_moment_within_a_sphere_μB": 1.67}, "structure": {"cell": {"a": 5.854, "b": 8.857, "c": 14.843}, "sites": [["Zr", "8i", 0, 0, 0.1969], ["Zr", "16m", 0, 0.181, 0.3909], ["Fe", "8f", 0.25, 0.25, 0.25], ["Zn", "8g", 0.1985, 0, 0]], "relaxed_in": "r²SCAN", "starting_structure": "a calculated one from the Alexandria database"}, "ground_state": {"method": "r²SCAN", "program": "dft", "energy_above_hull_meV_per_atom": 132, "magnetic_order": "antiferromagnetic"}, "notes_on_the_results": {"notes": ["In the calculated order, spins are parallel out to 2.93 Å, and opposed in half of the Fe–Fe pairs at 4.43 Å and in half at 5.31 Å. The real crystal's pattern can be another.", "It isn't an altermagnet, since a translation takes one spin's atoms to the other's, which makes the two spins' bands the same at every k-point. None of the orders that were searched is one."]}}